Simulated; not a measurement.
{"material": "Fm-3m TbTe(100) on Fm-3m Rh(100)", "family": "joints between two conductors", "design": {"substrate": "Rh", "film": "TbTe", "fit": 1}, "method": "One abrupt interface between two stoichiometric slabs in vacuum, at 0 K, with the film strained to the substrate. Indices are on the axes of each space group's standard setting. Each crystal was relaxed beforehand in r²SCAN+rVV10 in VASP. The learned potential PET-MAD ranked its faces and endings, and with D3 chose the arrangement, and but for magnetic metals and some other magnets set the film's thinning and inner displacements and each slab's far face, which DFT holds as they are. r²SCAN+rVV10 in our DFT code (PAW, 480 eV, dipole correction) relaxed up to 6 Å on each side of the interface, and the same atoms of each slab alone, for up to three pairs of endings. The values are those of the pair with the highest work of separation less the cost of its two cuts, which is the potential's less what the bare slabs gain in DFT.", "check_against_measurements": {"summary": "The works were compared with published values for 30 pairs. The 6 pairs of solid elements, whose values rest on estimated surface energies, were 0.27 J/m² off (root mean square), but the 24 of a metal on a carbide, nitride or boride, mostly measured as liquid drops and then raised by 28% (the median by which the solid metals' calculated surface energies exceed their liquids' measured surface tensions), were 1.3 J/m² too high on average, and their differences hardly beat predicting none (1.15 against 1.26 J/m²). The work functions of 41 faces, nearly all of elements, were 0.31 eV off, and 0.11 eV too low on average. Works between other compounds, and the distance, are unchecked. About a fifth of the library was added after this comparison: most of its magnets, ordered alloys and semimetals, every crystal of over 24 atoms, and those with Pr, Nd or a noble gas.", "properties": {"work of separation": {"bar": "missed, with an error in a change of 1.18 J/m², against a bar of 0.45 and 1.44 for predicting no change", "least_change_taken_as_resolved": "1.45 J/m²"}, "contact potential": {"bar": "missed, with an error in a change of 0.41 eV, against a bar of 0.30 and 0.82 for predicting no change", "least_change_taken_as_resolved": "0.45 eV"}}}, "known_limit": "Where our DFT code holds a lanthanide's 4f shell in the core, it uses pslibrary's PAW files with an added f projector. That projector was set by agreement with VASP, so a repeat in VASP isn't wholly independent.", "warnings": ["The 4f electrons of Tb are held in the core, as for a trivalent atom, by pslibrary's PAW files with an added f projector that was set by agreement with VASP.", "Nothing tests how far the two crystals would react in time, or whether this interface could be grown. Other faces, endings or oxygen contents can give very different values."], "caution": "Some of these results are doubtful; see the notes after them.", "substrate": {"formula": "Rh", "space_group": "Fm-3m", "lattice_lengths_A": [3.795, 3.795, 3.795], "face": "(100)", "cells_in_the_ending": 1, "outer_planes_before_relaxing": "Rh, Rh at 1.9 Å", "bare_work_function_eV": 5.17}, "film": {"formula": "TbTe", "space_group": "Fm-3m", "lattice_lengths_A": [6.145, 6.145, 6.145], "face": "(100)", "cells_in_the_ending": 1, "outer_planes_before_relaxing": "TbTe, TbTe at 3.1 Å", "on_the_relaxed_bare_face": "each element's outermost atom lies at a depth of 0.0 Å for Te and 0.8 Å for Tb", "note": "The lattice lengths are the unstrained crystal's, and the bare levels the strained film's.", "bare_work_function_eV": 3.51}, "fit": "2 cells of TbTe(100) on 5 of Rh(100), with [010] along [01-3], in 36.0 Å² and 51 atoms; the film is strained by −2.4% and −2.4% in the plane and +0.6% along its normal", "values": {"work_of_separation_J_per_m2": 2.92, "shortest_distance_across_A": 2.58, "contact_potential_eV": -1.66}, "standard_errors": {}, "definitions": {"work_of_separation_J_per_m2": "The energy to part the interface into two relaxed slabs, with the film still strained.", "shortest_distance_across_A": "The shortest distance between an atom of the substrate and one of the film.", "contact_potential_eV": "The film's work function less the substrate's, on the bare faces that join."}, "search": ["the learned potential PET-MAD, with D3's dispersion, relaxed 32 placings, and has a work of separation of 2.71 J/m² for this one", "TbTe ends, before relaxing and in one cell of its face, in TbTe, TbTe at 3.1 Å", "the potential has no spin, and was given Y in place of Tb"], "other_endings": [], "bonding": "shortest distance across 2.58 Å (Tb–Rh, the film's atom first); contacts within 1.17 times their covalent radii and 0.7 Å of both atoms' shortest: Tb–Rh 19.4 per nm² at 2.58–3.23 Å, Te–Rh 11.1 per nm² at 2.60–2.75 Å", "structure": {"cell_A": [[2.683, 5.366, 0.0], [-5.366, 2.683, 0.0], [0.0, 0.0, 38.4]], "symbols": "Rh Rh Rh Rh Rh Rh Rh Rh Rh Rh Rh Rh Rh Rh Rh Rh Rh Rh Rh Rh Rh Rh Rh Rh Rh Rh Rh Rh Rh Rh Rh Rh Rh Rh Rh Tb Te Tb Te Tb Te Tb Te Tb Te Tb Te Tb Te Tb Te", "substrate_atoms": 35, "positions_from_the_learned_potential_A": [[0.01, 5.36, 7.45], [-1.34, 4.02, 9.26], [-2.68, 2.68, 11.16], [-1.34, 4.02, 13.05], [-2.68, 2.68, 14.94], [-1.35, 4.03, 16.86], [-2.72, 2.73, 18.76], [-2.68, 2.68, 7.45], [-1.34, 6.71, 9.26], [-2.68, 5.37, 11.16], [-1.34, 6.71, 13.05], [-2.69, 5.36, 14.94], [-1.33, 6.68, 16.82], [-2.65, 5.38, 18.69], [-2.68, 5.36, 7.45], [-4.02, 4.02, 9.26], [-5.37, 2.68, 11.16], [-4.02, 4.02, 13.05], [-2.68, 8.05, 14.96], [-4.0, 4.02, 16.83], [2.67, 5.36, 18.54], [-2.68, 8.05, 7.45], [1.34, 4.02, 9.26], [0.0, 2.68, 11.16], [1.34, 4.02, 13.05], [-0.0, 2.68, 14.93], [1.29, 4.01, 16.81], [-0.02, 2.65, 18.76], [0.01, 2.68, 7.45], [-1.34, 1.34, 9.26], [0.0, 5.37, 11.16], [-1.34, 1.34, 13.05], [0.0, 5.37, 14.94], [-1.33, 1.4, 16.83], [0.02, 5.35, 18.69], [-2.44, 1.64, 30.13], [-5.12, 2.99, 30.95], [-5.12, 2.98, 27.84], [-2.44, 1.64, 27.11], [-2.45, 1.67, 23.99], [-5.14, 2.99, 24.35], [-4.89, 3.16, 21.07], [-2.42, 1.42, 21.04], [-3.78, 5.67, 30.13], [-1.1, 4.33, 30.95], [-1.1, 4.32, 27.84], [-3.78, 5.67, 27.11], [-3.75, 5.64, 23.96], [-1.07, 4.32, 24.31], [-1.28, 4.19, 20.96], [1.59, 3.24, 21.01]], "relaxed_positions_A": [[0.01, 5.36, 7.45], [-1.34, 4.02, 9.26], [-2.68, 2.68, 11.16], [-1.34, 4.02, 13.05], [-2.68, 2.68, 14.94], [-1.34, 4.03, 16.85], [-2.72, 2.73, 18.79], [-2.68, 2.68, 7.45], [-1.34, 6.71, 9.26], [-2.68, 5.37, 11.16], [-1.34, 6.71, 13.05], [-2.68, 5.36, 14.95], [-1.33, 6.69, 16.83], [-2.64, 5.38, 18.7], [-2.68, 5.36, 7.45], [-4.02, 4.02, 9.26], [-5.37, 2.68, 11.16], [-4.02, 4.02, 13.05], [-2.68, 8.04, 14.96], [-4.0, 4.02, 16.83], [2.67, 5.37, 18.57], [-2.68, 8.05, 7.45], [1.34, 4.02, 9.26], [0.0, 2.68, 11.16], [1.34, 4.02, 13.05], [0.0, 2.68, 14.94], [1.3, 4.01, 16.82], [-0.02, 2.65, 18.8], [0.01, 2.68, 7.45], [-1.34, 1.34, 9.26], [0.0, 5.37, 11.16], [-1.34, 1.34, 13.05], [-0.0, 5.37, 14.95], [-1.33, 1.38, 16.83], [0.02, 5.35, 18.71], [-2.46, 1.61, 30.09], [-5.15, 2.95, 30.91], [-5.15, 2.95, 27.8], [-2.47, 1.61, 27.07], [-2.47, 1.61, 23.94], [-5.14, 2.96, 24.35], [-4.94, 3.1, 21.09], [-2.44, 1.4, 21.01], [-3.81, 5.64, 30.09], [-1.12, 4.3, 30.91], [-1.12, 4.29, 27.8], [-3.81, 5.64, 27.07], [-3.81, 5.65, 23.93], [-1.13, 4.29, 24.31], [-1.28, 4.16, 20.99], [1.56, 3.17, 20.99]], "largest_force_eV_per_A": 0.026}, "notes_on_the_results": {"warnings": ["In the joined cell, through much of the slab of TbTe, some distances between neighbours have changed by about 0.4 Å beyond any strain, so it may no longer have the structure that is named."]}, "run_times": ["structure search with the learned potential PET-MAD and D3 (51 atoms): 94 s on 16 vCPUs (AMD EPYC).", "r²SCAN+rVV10 relaxation of a slab in our DFT code, 3 runs (16 to 51 atoms): 31 to 194 s each on 16 vCPUs (AMD EPYC, Intel Xeon).", "r²SCAN+rVV10 single point of a slab in our DFT code, 3 runs (16 to 51 atoms): 22 to 78 s each on 16 vCPUs (AMD EPYC)."]}